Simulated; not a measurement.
{"formula": "Sc3PdO", "space_group": "Cmcm", "property": "plasma frequency and Fermi velocity", "method": {"name": "r²SCAN", "program": "The DFT code and BoltzTraP2 26.3.1", "known_error": "In our tests on 28 metals, its plasma frequencies missed the measured ones by 13% in the median and were mostly too high, most of all in the magnets Fe and FeSn, at 1.7 and 2.6 times the measured."}, "notes": ["BoltzTraP2 interpolated the bands from 551 irreducible k-points. The sums over the Fermi surface are at 300 K, without spin–orbit coupling. The plasma frequency is Drude's, unscreened. All electrons are taken to have one mean free path λ, which isn't calculated. Correlations that make electrons heavier are left out."], "caution": "The crystal's structure or ground state is in some doubt; see the notes after the results.", "structure": {"cell": {"a": 3.342, "b": 11.572, "c": 8.548}, "sites": [["Sc", "4c", 0, 0.0527, 0.25], ["Sc", "8f", 0, 0.3723, 0.0599], ["Pd", "4c", 0, 0.7479, 0.25], ["O", "4a", 0, 0, 0]], "relaxed_in": "r²SCAN", "starting_structure": "a calculated one from the Alexandria database"}, "values": {"plasma_frequency_eV": 2.68, "rms_fermi_velocity_1e5_m_per_s": 2.47, "resistivity_times_mean_free_path_1e-16_ohm_m2": 17.9, "lowest_plasma_frequency_eV": 1.78, "highest_plasma_frequency_eV": 3.05, "resistivity_times_mean_free_path_along_best_axis_1e-16_ohm_m2": 13.8, "resistivity_times_mean_free_path_along_worst_axis_1e-16_ohm_m2": 37.3}, "ground_state": {"method": "r²SCAN", "program": "dft", "energy_above_hull_meV_per_atom": 44, "magnetic_order": "none"}, "notes_on_the_results": {"notes": ["The plasma frequency is 3.05 eV along c, 3.01 along a and 1.78 along b, with a root mean square of 2.68. On their own k-mesh, these sums have 0.75 states per eV and atom at the Fermi level.", "The resistivity times λ is 13.8 × 10⁻¹⁶ Ω m² along a, 14.6 along c and 37.3 along b, with a harmonic mean of 17.9.", "The remaining notes are on the crystal's structure and ground state.", "The crystal lies 44 meV per atom above another structure of this formula, one built by analogy with a form of Sc₃AgO, in space group I4/mcm."]}, "run_times": {"this_property": ["r²SCAN single point with band energies, 5 runs (10 atoms, 288 k-points): from 10 s (bands at 88 k-points) to 20 s (bands at 320 k-points) on 16 vCPUs (AMD EPYC), summing to 72 s.", "BoltzTraP2, band interpolation and Boltzmann transport, 3 runs (10 atoms): from 4 s (7 bands, 88 irreducible k-points) to 6 s (7 bands, 551 irreducible k-points) on 4 vCPUs (AMD EPYC), summing to 15 s.", "Together these used 20 vCPU-minutes."]}}